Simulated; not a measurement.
{"series": "A free film of HfO2 with faces that come from the fluorite cube's {100}, 2 layers of cations thick, at its crystal's own lattice, with 2 × (O replaced by 2 F) on each face of the cell", "what_changes": "the phase and its face", "about": "These values are gathered from the members' own records, and the series may have further members that aren't given here. A pair of members is compared in the methods that have both. The methods disagree on it if two put it in opposite orders, each by more than any stated margin, and it's otherwise too close to tell if one is within that margin. Signs are counted likewise. A percentage is null where the mean size is within the margin. Agreement between methods doesn't show that they're right.", "quantities": [{"quantity": "the mean surface energy of its two faces, against free HF and H2O at 0 K, in J/m²", "methods_and_checks": ["Single points, in VASP unless another code is named, on r²SCAN+rVV10 structures that the learned potential PET-MAD searched, at 0 K with static nuclei. One-shot HSE06 is HSE06's energy and levels on r²SCAN+rVV10's orbitals, without self-consistency. It hasn't been checked against measurements. A search with twice the effort, from another seed, found a lower form, by over 0.02 J/m², in 3 of 34 films with an ending or moved ions that keep their phase. The largest gain was 0.09 J/m², or 8% of their mean surface energy. The records give the forms so found, but a film with no such start may have missed as much."], "members": [{"member": "monoclinic (P2₁/c), (001)", "note": "The bare film that its change counts from is only metastable, 0.49 J/m² over one that has left the phase, in r²SCAN+rVV10.", "r²SCAN+rVV10": -0.98, "r²SCAN": -1.113, "PBEsol": -0.91, "LDA": -1.025, "one-shot HSE06": -0.976, "HSE06": -0.98}, {"member": "polar orthorhombic (Pca2₁), (001)", "note": "It has left its phase, as it was cut."}, {"member": "polar orthorhombic (Pca2₁), (010)", "note": "A film that we count as having left this phase is 0.13 J/m² lower in r²SCAN+rVV10. Any faces with which it leaves its phase are passed over, so its faces needn't be those that it has at other thicknesses. It lies on another cut of the crystal than the one that breaks the fewest bonds, on which it ended higher or left its phase. Like films may lie on either cut, and a difference between them can be mainly due to that. The bare film that its change counts from lies on another cut of the crystal, so that change includes rearranging the film from one cut to the other. The bare film that its change counts from is only metastable, 0.49 J/m² over one that has left the phase, in r²SCAN+rVV10. It's so thin that its middle lacks one of the crystal's sorts of anion, so our marks don't show whether it keeps the crystal's polarisation, and no shift is given.", "r²SCAN+rVV10": -1.323, "r²SCAN": -1.459, "PBEsol": -1.204, "LDA": -1.362, "one-shot HSE06": -1.298, "HSE06": -1.3}, {"member": "polar orthorhombic (Pca2₁), (100)", "note": "A film that we count as having left this phase is 0.24 J/m² lower in r²SCAN+rVV10. Any faces with which it leaves its phase are passed over, so its faces needn't be those that it has at other thicknesses. Its polar shift is only rough, and can be off by up to 40% of the crystal's. It's taken from its middle cations' bonded anions alone, as the film is too thin or too rearranged for their whole cages.", "r²SCAN+rVV10": -1.095, "r²SCAN": -1.234, "PBEsol": -1.015, "LDA": -1.147, "one-shot HSE06": -1.075, "HSE06": -1.078}, {"member": "tetragonal (P4₂/nmc), (001)", "note": "It has left its phase, as it was cut."}, {"member": "tetragonal (P4₂/nmc), (110)", "note": "It has left its phase, as it was cut."}], "agreement": {"margin": 0.02, "all methods": {"on_each_member's_sign": {"agree": 3, "disagree": 0}, "on_each_pair's_order": {"agree": 3, "disagree": 0}}, "r²SCAN against r²SCAN+rVV10": {"on_each_member's_sign": {"agree": 3, "disagree": 0}, "on_each_pair's_order": {"agree": 3, "disagree": 0}, "mean_difference": -0.136, "mean_absolute_difference_as_percent_of_the_mean_size": 12.0, "mean_absolute_difference_in_changes_between_members_as_percent_of_their_mean_size": 1.7}, "PBEsol against r²SCAN+rVV10": {"on_each_member's_sign": {"agree": 3, "disagree": 0}, "on_each_pair's_order": {"agree": 3, "disagree": 0}, "mean_difference": 0.0897, "mean_absolute_difference_as_percent_of_the_mean_size": 7.9, "mean_absolute_difference_in_changes_between_members_as_percent_of_their_mean_size": 14.3}, "LDA against r²SCAN+rVV10": {"on_each_member's_sign": {"agree": 3, "disagree": 0}, "on_each_pair's_order": {"agree": 3, "disagree": 0}, "mean_difference": -0.0453, "mean_absolute_difference_as_percent_of_the_mean_size": 4.0, "mean_absolute_difference_in_changes_between_members_as_percent_of_their_mean_size": 3.8}, "one-shot HSE06 against r²SCAN+rVV10": {"on_each_member's_sign": {"agree": 3, "disagree": 0}, "on_each_pair's_order": {"agree": 3, "disagree": 0}, "mean_difference": 0.0163, "mean_absolute_difference_as_percent_of_the_mean_size": 1.4, "mean_absolute_difference_in_changes_between_members_as_percent_of_their_mean_size": 6.1}, "HSE06 against r²SCAN+rVV10": {"on_each_member's_sign": {"agree": 3, "disagree": 0}, "on_each_pair's_order": {"agree": 3, "disagree": 0}, "mean_difference": 0.0133, "mean_absolute_difference_as_percent_of_the_mean_size": 1.2, "mean_absolute_difference_in_changes_between_members_as_percent_of_their_mean_size": 6.7}}}, {"quantity": "the film's energy over the compound's usual crystal, against free HF and H2O at 0 K, in meV per cation", "methods_and_checks": ["Single points, in VASP unless another code is named, on r²SCAN+rVV10 structures that the learned potential PET-MAD searched, at 0 K with static nuclei. One-shot HSE06 is HSE06's energy and levels on r²SCAN+rVV10's orbitals, without self-consistency. It hasn't been checked against measurements. A search with twice the effort, from another seed, found a lower form, by over 0.02 J/m², in 3 of 34 films with an ending or moved ions that keep their phase. The largest gain was 0.09 J/m², or 8% of their mean surface energy. The records give the forms so found, but a film with no such start may have missed as much."], "members": [{"member": "monoclinic (P2₁/c), (001)", "note": "The bare film that its change counts from is only metastable, 0.49 J/m² over one that has left the phase, in r²SCAN+rVV10.", "r²SCAN+rVV10": -806.6, "r²SCAN": -915.5, "PBEsol": -748.5, "LDA": -843.4, "one-shot HSE06": -803.3, "HSE06": -806.2}, {"member": "polar orthorhombic (Pca2₁), (001)", "note": "It has left its phase, as it was cut.", "r²SCAN+rVV10": -1143.7, "r²SCAN": -1244.5, "PBEsol": -1040.2, "LDA": -1190.9, "one-shot HSE06": -1120.4, "HSE06": -1122.5}, {"member": "polar orthorhombic (Pca2₁), (010)", "note": "A film that we count as having left this phase is 0.13 J/m² lower in r²SCAN+rVV10. Any faces with which it leaves its phase are passed over, so its faces needn't be those that it has at other thicknesses. It lies on another cut of the crystal than the one that breaks the fewest bonds, on which it ended higher or left its phase. Like films may lie on either cut, and a difference between them can be mainly due to that. The bare film that its change counts from lies on another cut of the crystal, so that change includes rearranging the film from one cut to the other. The bare film that its change counts from is only metastable, 0.49 J/m² over one that has left the phase, in r²SCAN+rVV10. It's so thin that its middle lacks one of the crystal's sorts of anion, so our marks don't show whether it keeps the crystal's polarisation, and no shift is given.", "r²SCAN+rVV10": -1042.2, "r²SCAN": -1136.8, "PBEsol": -929.3, "LDA": -1070.3, "one-shot HSE06": -994.4, "HSE06": -995.5}, {"member": "polar orthorhombic (Pca2₁), (100)", "note": "A film that we count as having left this phase is 0.24 J/m² lower in r²SCAN+rVV10. Any faces with which it leaves its phase are passed over, so its faces needn't be those that it has at other thicknesses. Its polar shift is only rough, and can be off by up to 40% of the crystal's. It's taken from its middle cations' bonded anions alone, as the film is too thin or too rearranged for their whole cages.", "r²SCAN+rVV10": -818.5, "r²SCAN": -910.9, "PBEsol": -740.1, "LDA": -855.6, "one-shot HSE06": -775.6, "HSE06": -777.7}, {"member": "tetragonal (P4₂/nmc), (001)", "note": "It has left its phase, as it was cut.", "r²SCAN+rVV10": -1010.0, "r²SCAN": -1093.5, "PBEsol": -893.7, "LDA": -1067.8, "one-shot HSE06": -944.0, "HSE06": -945.6}, {"member": "tetragonal (P4₂/nmc), (110)", "note": "It has left its phase, as it was cut.", "r²SCAN+rVV10": -1124.0, "r²SCAN": -1222.5, "PBEsol": -1020.8, "LDA": -1179.8, "one-shot HSE06": -1097.2, "HSE06": -1099.6}], "agreement": {"margin": 3.0, "all methods": {"on_each_member's_sign": {"agree": 6, "disagree": 0}, "on_each_pair's_order": {"agree": 13, "disagree": 1, "too_close_to_tell": 1}}, "r²SCAN against r²SCAN+rVV10": {"on_each_member's_sign": {"agree": 6, "disagree": 0}, "on_each_pair's_order": {"agree": 14, "disagree": 1}, "mean_difference": -96.4, "mean_absolute_difference_as_percent_of_the_mean_size": 9.7, "mean_absolute_difference_in_changes_between_members_as_percent_of_their_mean_size": 5.9}, "PBEsol against r²SCAN+rVV10": {"on_each_member's_sign": {"agree": 6, "disagree": 0}, "on_each_pair's_order": {"agree": 14, "disagree": 1}, "mean_difference": 95.4, "mean_absolute_difference_as_percent_of_the_mean_size": 9.6, "mean_absolute_difference_in_changes_between_members_as_percent_of_their_mean_size": 15.0}, "LDA against r²SCAN+rVV10": {"on_each_member's_sign": {"agree": 6, "disagree": 0}, "on_each_pair's_order": {"agree": 14, "disagree": 0, "too_close_to_tell": 1}, "mean_difference": -43.8, "mean_absolute_difference_as_percent_of_the_mean_size": 4.4, "mean_absolute_difference_in_changes_between_members_as_percent_of_their_mean_size": 8.2}, "one-shot HSE06 against r²SCAN+rVV10": {"on_each_member's_sign": {"agree": 6, "disagree": 0}, "on_each_pair's_order": {"agree": 14, "disagree": 1}, "mean_difference": 35.0, "mean_absolute_difference_as_percent_of_the_mean_size": 3.5, "mean_absolute_difference_in_changes_between_members_as_percent_of_their_mean_size": 15.3}, "HSE06 against r²SCAN+rVV10": {"on_each_member's_sign": {"agree": 6, "disagree": 0}, "on_each_pair's_order": {"agree": 14, "disagree": 1}, "mean_difference": 33.0, "mean_absolute_difference_as_percent_of_the_mean_size": 3.3, "mean_absolute_difference_in_changes_between_members_as_percent_of_their_mean_size": 15.7}}}, {"quantity": "the film's gap, in eV", "methods_and_checks": ["Single points, in VASP unless another code is named, on r²SCAN+rVV10 structures that the learned potential PET-MAD searched, at 0 K with static nuclei. One-shot HSE06 is HSE06's energy and levels on r²SCAN+rVV10's orbitals, without self-consistency. The crystals' ionisation energies in HSE06, one-shot or self-consistent, against 9 from photoemission on oxides and GaN: 7% off on average (our mark is 10%), and 3 are too large in size; the changes between them are 71% off (mark 50%), and 24 of 27 go the right way. This missed our marks. A search with twice the effort, from another seed, found a lower form, by over 0.02 J/m², in 3 of 34 films with an ending or moved ions that keep their phase. The largest gain was 0.09 J/m², or 8% of their mean surface energy. The records give the forms so found, but a film with no such start may have missed as much. One-shot gaps are wider than self-consistent ones by 10% in TiO2, 32% in CeO2, and within 5% of them in our other compounds that had both."], "members": [{"member": "monoclinic (P2₁/c), (001)", "note": "The bare film that its change counts from is only metastable, 0.49 J/m² over one that has left the phase, in r²SCAN+rVV10.", "r²SCAN+rVV10": 5.76, "one-shot HSE06": 7.07, "HSE06": 6.99}, {"member": "polar orthorhombic (Pca2₁), (001)", "note": "It has left its phase, as it was cut.", "r²SCAN+rVV10": 5.3, "one-shot HSE06": 6.6, "HSE06": 6.51}, {"member": "polar orthorhombic (Pca2₁), (010)", "note": "A film that we count as having left this phase is 0.13 J/m² lower in r²SCAN+rVV10. Any faces with which it leaves its phase are passed over, so its faces needn't be those that it has at other thicknesses. It lies on another cut of the crystal than the one that breaks the fewest bonds, on which it ended higher or left its phase. Like films may lie on either cut, and a difference between them can be mainly due to that. The bare film that its change counts from lies on another cut of the crystal, so that change includes rearranging the film from one cut to the other. The bare film that its change counts from is only metastable, 0.49 J/m² over one that has left the phase, in r²SCAN+rVV10. It's so thin that its middle lacks one of the crystal's sorts of anion, so our marks don't show whether it keeps the crystal's polarisation, and no shift is given.", "r²SCAN+rVV10": 5.37, "one-shot HSE06": 6.76, "HSE06": 6.65}, {"member": "polar orthorhombic (Pca2₁), (100)", "note": "A film that we count as having left this phase is 0.24 J/m² lower in r²SCAN+rVV10. Any faces with which it leaves its phase are passed over, so its faces needn't be those that it has at other thicknesses. Its polar shift is only rough, and can be off by up to 40% of the crystal's. It's taken from its middle cations' bonded anions alone, as the film is too thin or too rearranged for their whole cages.", "r²SCAN+rVV10": 5.54, "one-shot HSE06": 6.86, "HSE06": 6.77}, {"member": "tetragonal (P4₂/nmc), (001)", "note": "It has left its phase, as it was cut.", "r²SCAN+rVV10": 5.33, "one-shot HSE06": 6.67, "HSE06": 6.58}, {"member": "tetragonal (P4₂/nmc), (110)", "note": "It has left its phase, as it was cut.", "r²SCAN+rVV10": 5.16, "one-shot HSE06": 6.46, "HSE06": 6.37}], "agreement": {"margin": 0.05, "all methods": {"on_each_member's_sign": {"agree": 6, "disagree": 0}, "on_each_pair's_order": {"agree": 13, "disagree": 0, "too_close_to_tell": 2}}, "one-shot HSE06 against r²SCAN+rVV10": {"on_each_member's_sign": {"agree": 6, "disagree": 0}, "on_each_pair's_order": {"agree": 13, "disagree": 0, "too_close_to_tell": 2}, "mean_difference": 1.33, "mean_absolute_difference_as_percent_of_the_mean_size": 24.5, "mean_absolute_difference_in_changes_between_members_as_percent_of_their_mean_size": 15.4}, "HSE06 against r²SCAN+rVV10": {"on_each_member's_sign": {"agree": 6, "disagree": 0}, "on_each_pair's_order": {"agree": 13, "disagree": 0, "too_close_to_tell": 2}, "mean_difference": 1.24, "mean_absolute_difference_as_percent_of_the_mean_size": 22.8, "mean_absolute_difference_in_changes_between_members_as_percent_of_their_mean_size": 12.5}}}, {"quantity": "the crystal's ionisation energy through the film's faces, as their mean, in eV", "methods_and_checks": ["Single points, in VASP unless another code is named, on r²SCAN+rVV10 structures that the learned potential PET-MAD searched, at 0 K with static nuclei. One-shot HSE06 is HSE06's energy and levels on r²SCAN+rVV10's orbitals, without self-consistency. The crystals' ionisation energies in HSE06, one-shot or self-consistent, against 9 from photoemission on oxides and GaN: 7% off on average (our mark is 10%), and 3 are too large in size; the changes between them are 71% off (mark 50%), and 24 of 27 go the right way. This missed our marks. A search with twice the effort, from another seed, found a lower form, by over 0.02 J/m², in 3 of 34 films with an ending or moved ions that keep their phase. The largest gain was 0.09 J/m², or 8% of their mean surface energy. The records give the forms so found, but a film with no such start may have missed as much. One-shot gaps are wider than self-consistent ones by 10% in TiO2, 32% in CeO2, and within 5% of them in our other compounds that had both."], "members": [{"member": "monoclinic (P2₁/c), (001)", "note": "The bare film that its change counts from is only metastable, 0.49 J/m² over one that has left the phase, in r²SCAN+rVV10.", "r²SCAN+rVV10": 9.65, "one-shot HSE06": 10.39, "HSE06": 10.51}, {"member": "polar orthorhombic (Pca2₁), (001)", "note": "It has left its phase, as it was cut."}, {"member": "polar orthorhombic (Pca2₁), (010)", "note": "A film that we count as having left this phase is 0.13 J/m² lower in r²SCAN+rVV10. Any faces with which it leaves its phase are passed over, so its faces needn't be those that it has at other thicknesses. It lies on another cut of the crystal than the one that breaks the fewest bonds, on which it ended higher or left its phase. Like films may lie on either cut, and a difference between them can be mainly due to that. The bare film that its change counts from lies on another cut of the crystal, so that change includes rearranging the film from one cut to the other. The bare film that its change counts from is only metastable, 0.49 J/m² over one that has left the phase, in r²SCAN+rVV10. It's so thin that its middle lacks one of the crystal's sorts of anion, so our marks don't show whether it keeps the crystal's polarisation, and no shift is given.", "r²SCAN+rVV10": 8.56, "one-shot HSE06": 9.31, "HSE06": 9.38}, {"member": "polar orthorhombic (Pca2₁), (100)", "note": "A film that we count as having left this phase is 0.24 J/m² lower in r²SCAN+rVV10. Any faces with which it leaves its phase are passed over, so its faces needn't be those that it has at other thicknesses. Its polar shift is only rough, and can be off by up to 40% of the crystal's. It's taken from its middle cations' bonded anions alone, as the film is too thin or too rearranged for their whole cages.", "r²SCAN+rVV10": 9.7, "one-shot HSE06": 10.45, "HSE06": 10.58}, {"member": "tetragonal (P4₂/nmc), (001)", "note": "It has left its phase, as it was cut."}, {"member": "tetragonal (P4₂/nmc), (110)", "note": "It has left its phase, as it was cut."}], "agreement": {"margin": 0.05, "all methods": {"on_each_member's_sign": {"agree": 3, "disagree": 0}, "on_each_pair's_order": {"agree": 2, "disagree": 0, "too_close_to_tell": 1}}, "one-shot HSE06 against r²SCAN+rVV10": {"on_each_member's_sign": {"agree": 3, "disagree": 0}, "on_each_pair's_order": {"agree": 2, "disagree": 0, "too_close_to_tell": 1}, "mean_difference": 0.747, "mean_absolute_difference_as_percent_of_the_mean_size": 8.0, "mean_absolute_difference_in_changes_between_members_as_percent_of_their_mean_size": 0.9}, "HSE06 against r²SCAN+rVV10": {"on_each_member's_sign": {"agree": 3, "disagree": 0}, "on_each_pair's_order": {"agree": 2, "disagree": 0, "too_close_to_tell": 1}, "mean_difference": 0.853, "mean_absolute_difference_as_percent_of_the_mean_size": 9.2, "mean_absolute_difference_in_changes_between_members_as_percent_of_their_mean_size": 5.3}}}, {"quantity": "the energy of the change from the bare film, against free HF and H2O at 0 K, in eV for each (O replaced by 2 F)", "methods_and_checks": ["Single points, in VASP unless another code is named, on r²SCAN+rVV10 structures that the learned potential PET-MAD searched, at 0 K with static nuclei. One-shot HSE06 is HSE06's energy and levels on r²SCAN+rVV10's orbitals, without self-consistency. It hasn't been checked against measurements. A search with twice the effort, from another seed, found a lower form, by over 0.02 J/m², in 3 of 34 films with an ending or moved ions that keep their phase. The largest gain was 0.09 J/m², or 8% of their mean surface energy. The records give the forms so found, but a film with no such start may have missed as much."], "members": [{"member": "monoclinic (P2₁/c), (001)", "note": "The bare film that its change counts from is only metastable, 0.49 J/m² over one that has left the phase, in r²SCAN+rVV10.", "r²SCAN+rVV10": -2.653, "r²SCAN": -2.57, "PBEsol": -2.316, "LDA": -2.627, "one-shot HSE06": -2.335, "HSE06": -2.334}, {"member": "polar orthorhombic (Pca2₁), (010)", "note": "A film that we count as having left this phase is 0.13 J/m² lower in r²SCAN+rVV10. Any faces with which it leaves its phase are passed over, so its faces needn't be those that it has at other thicknesses. It lies on another cut of the crystal than the one that breaks the fewest bonds, on which it ended higher or left its phase. Like films may lie on either cut, and a difference between them can be mainly due to that. The bare film that its change counts from lies on another cut of the crystal, so that change includes rearranging the film from one cut to the other. The bare film that its change counts from is only metastable, 0.49 J/m² over one that has left the phase, in r²SCAN+rVV10. It's so thin that its middle lacks one of the crystal's sorts of anion, so our marks don't show whether it keeps the crystal's polarisation, and no shift is given.", "r²SCAN+rVV10": -2.887, "r²SCAN": -2.805, "PBEsol": -2.462, "LDA": -2.768, "one-shot HSE06": -2.544, "HSE06": -2.541}, {"member": "tetragonal (P4₂/nmc), (001)", "note": "It has left its phase, as it was cut.", "r²SCAN+rVV10": -2.433, "r²SCAN": -2.333, "PBEsol": -2.082, "LDA": -2.459, "one-shot HSE06": -2.069, "HSE06": -2.067}, {"member": "tetragonal (P4₂/nmc), (110)", "note": "It has left its phase, as it was cut.", "r²SCAN+rVV10": -3.838, "r²SCAN": -3.755, "PBEsol": -3.399, "LDA": -3.765, "one-shot HSE06": -3.535, "HSE06": -3.529}], "agreement": {"margin": 0.03, "all methods": {"on_each_member's_sign": {"agree": 4, "disagree": 0}, "on_each_pair's_order": {"agree": 6, "disagree": 0}}, "r²SCAN against r²SCAN+rVV10": {"on_each_member's_sign": {"agree": 4, "disagree": 0}, "on_each_pair's_order": {"agree": 6, "disagree": 0}, "mean_difference": 0.087, "mean_absolute_difference_as_percent_of_the_mean_size": 2.9, "mean_absolute_difference_in_changes_between_members_as_percent_of_their_mean_size": 1.2}, "PBEsol against r²SCAN+rVV10": {"on_each_member's_sign": {"agree": 4, "disagree": 0}, "on_each_pair's_order": {"agree": 6, "disagree": 0}, "mean_difference": 0.388, "mean_absolute_difference_as_percent_of_the_mean_size": 13.1, "mean_absolute_difference_in_changes_between_members_as_percent_of_their_mean_size": 8.5}, "LDA against r²SCAN+rVV10": {"on_each_member's_sign": {"agree": 4, "disagree": 0}, "on_each_pair's_order": {"agree": 6, "disagree": 0}, "mean_difference": 0.048, "mean_absolute_difference_as_percent_of_the_mean_size": 2.1, "mean_absolute_difference_in_changes_between_members_as_percent_of_their_mean_size": 10.8}, "one-shot HSE06 against r²SCAN+rVV10": {"on_each_member's_sign": {"agree": 4, "disagree": 0}, "on_each_pair's_order": {"agree": 6, "disagree": 0}, "mean_difference": 0.332, "mean_absolute_difference_as_percent_of_the_mean_size": 11.2, "mean_absolute_difference_in_changes_between_members_as_percent_of_their_mean_size": 4.7}, "HSE06 against r²SCAN+rVV10": {"on_each_member's_sign": {"agree": 4, "disagree": 0}, "on_each_pair's_order": {"agree": 6, "disagree": 0}, "mean_difference": 0.335, "mean_absolute_difference_as_percent_of_the_mean_size": 11.3, "mean_absolute_difference_in_changes_between_members_as_percent_of_their_mean_size": 4.5}}}, {"quantity": "the mean surface stress, in N/m", "methods_and_checks": ["Single points, in VASP unless another code is named, on r²SCAN+rVV10 structures that the learned potential PET-MAD searched, at 0 K with static nuclei. One-shot HSE06 is HSE06's energy and levels on r²SCAN+rVV10's orbitals, without self-consistency. It hasn't been checked against measurements. A search with twice the effort, from another seed, found a lower form, by over 0.02 J/m², in 3 of 34 films with an ending or moved ions that keep their phase. The largest gain was 0.09 J/m², or 8% of their mean surface energy. The records give the forms so found, but a film with no such start may have missed as much."], "members": [{"member": "monoclinic (P2₁/c), (001)", "note": "The bare film that its change counts from is only metastable, 0.49 J/m² over one that has left the phase, in r²SCAN+rVV10.", "r²SCAN+rVV10": 0.28}, {"member": "polar orthorhombic (Pca2₁), (001)", "note": "It has left its phase, as it was cut."}, {"member": "polar orthorhombic (Pca2₁), (010)", "note": "A film that we count as having left this phase is 0.13 J/m² lower in r²SCAN+rVV10. Any faces with which it leaves its phase are passed over, so its faces needn't be those that it has at other thicknesses. It lies on another cut of the crystal than the one that breaks the fewest bonds, on which it ended higher or left its phase. Like films may lie on either cut, and a difference between them can be mainly due to that. The bare film that its change counts from lies on another cut of the crystal, so that change includes rearranging the film from one cut to the other. The bare film that its change counts from is only metastable, 0.49 J/m² over one that has left the phase, in r²SCAN+rVV10. It's so thin that its middle lacks one of the crystal's sorts of anion, so our marks don't show whether it keeps the crystal's polarisation, and no shift is given.", "r²SCAN+rVV10": 0.86}, {"member": "polar orthorhombic (Pca2₁), (100)", "note": "A film that we count as having left this phase is 0.24 J/m² lower in r²SCAN+rVV10. Any faces with which it leaves its phase are passed over, so its faces needn't be those that it has at other thicknesses. Its polar shift is only rough, and can be off by up to 40% of the crystal's. It's taken from its middle cations' bonded anions alone, as the film is too thin or too rearranged for their whole cages.", "r²SCAN+rVV10": 0.0}, {"member": "tetragonal (P4₂/nmc), (001)", "note": "It has left its phase, as it was cut."}, {"member": "tetragonal (P4₂/nmc), (110)", "note": "It has left its phase, as it was cut."}]}]}